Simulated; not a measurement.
{"formula": "La2O3", "space_group": "P-3m1", "property": "a dopant's or impurity's charge states, levels and formation energy", "of": {"defect": "Be on La's site"}, "series": ["Guests on La's site in La2O3 (P-3m1)", "Be on La's site in different crystals"], "results": {"r²SCAN": {"method": {"name": "r²SCAN supercell at one k-point, searched from several starting structures in PBEsol, corrected for its size, and set against HSE06's band edges", "program": "VASP 6.6.1 for the supercells and the alignment of the band edges, and our DFT code for the host's permittivities, gap in HSE06 and competing phases, with our own scripts for the search, the relaxations and the size correction", "known_error": "As it's run here, 23 levels of single acceptors were 0.20 eV from measured ones on average, or 48% of their mean depth, and mostly too deep. It gave no value for 1 more, which may be the harder ones. The tests of the method as it's run here weren't blind: the calculation, and our rules for which values count, were refined after results on those cases had been seen, though nothing was fitted to them. With earlier builds and no larger supercell, a blind test missed our pass mark on 15 acceptors, whose depths were 0.20 eV from measured ones on average (75% of the mean depth), and mostly too large. Formation energies were checked only for 8 interstitial 3d metals in Si, and were 0.43 eV (16%) from measured ones on average, and mostly too low.", "formation_energies": "They are VASP's, all lowered by 0.07 eV, which is our DFT code's difference from it on single points at a charge of −1, each with its own elements. That is because VASP's PAW files here are lighter."}, "values": {"host_band_gap_in_HSE06_eV": 5.28, "stable_charges": [2, 1, -1], "further_charges_may_be_stable": true, "transition_levels": [{"charges": "+2/+1", "above_valence_band_eV": 0.86, "below_conduction_band_eV": 4.43}, {"charges": "+1/-1", "above_valence_band_eV": 1.3, "below_conduction_band_eV": 3.98}], "formation_energy_with_fermi_level_at_valence_band_top_eV": {"+2": 0.66, "+1": 1.52, "-1": 4.12}, "formation_energy_with_fermi_level_in_mid_gap_eV": 1.48, "growth_for_these_energies": {"favours_the_defect": "most", "chemical_potentials_from_elements_at_0_K_eV": {"Be": -4.85, "La": -7.53}, "in_equilibrium_with": ["O₂ gas at 1000 K and 1 bar", "solid BeO from the Materials Project"]}, "unpaired_electrons": {"+2": 1, "+1": 0, "-1": 0}}, "bader_charges": {"method": "Bader's partition of r²SCAN's density in our DFT code, on VASP's structures and spins, in units of e. They are usually much smaller than formal charges.", "by_the_cell's_charge": {"+2": {"guest": 1.76, "atom_that_it_replaces": 2.09, "nearest_neighbours": [{"element": "O", "count": 4, "mean_charge": -1.23, "in_the_perfect_crystal": -1.37}]}, "+1": {"guest": 1.75, "atom_that_it_replaces": 2.09, "nearest_neighbours": [{"element": "O", "count": 3, "mean_charge": -1.51, "in_the_perfect_crystal": -1.37}]}, "−1": {"guest": 1.75, "atom_that_it_replaces": 2.09, "nearest_neighbours": [{"element": "O", "count": 3, "mean_charge": -1.53, "in_the_perfect_crystal": -1.37}]}}}, "second_code": {"method": "Our DFT code repeated the stable states in r²SCAN as single points on VASP's structures and spins, with its own PAW files and its own energies of the elements. It then searched each for a lower electronic state, with the spin free and the atoms held. The structures, the band edges, any change in a larger supercell and any hydrogen-like estimate are taken from the first calculation, so those aren't checked.", "levels_above_valence_band": {"(+2/+1)": {"VASP_eV": 0.86, "dft_eV": 0.9, "difference_as_percent_of_the_gap": 0.8}, "(+1/−1)": {"VASP_eV": 1.3, "dft_eV": 1.33, "difference_as_percent_of_the_gap": 0.5}}, "formation_energy_from_the_elements_in_mid_gap": {"VASP_eV": 4.23, "dft_eV": 4.16, "difference_as_percent": -1.5}, "search_by_charge": {"+2": "It found no state more than 0.05 eV lower.", "+1": "It found no state more than 0.05 eV lower.", "−1": "It found no state more than 0.05 eV lower."}}, "g0w0": {"method": "Our DFT code ran G₀W₀ from r²SCAN, without spin–orbit coupling, on the host's own cell, with a k-mesh of 5×5×4, and on the defect's closed shells, with the supercell's 60 sites and one k-point. A closed shell's quasiparticle gives the level with the atoms held, and our own code corrects that for the cell's size, taking its charge as a point. VASP's energy of the relaxation that follows is added where an electron leaves, and subtracted where one arrives. A level that takes several electrons at once is the mean of its steps. These levels weren't converged in the cell's size or checked against measurements, and a d or f level can depend strongly on the functional from which G₀W₀ starts.", "host's_gap_eV": 5.56, "levels": {"(+2/+1)": {"r²SCAN's_level_as_percent_of_HSE06's_gap": 16, "doubt": "Our DFT code warned of this quasiparticle, or it mixes several of r²SCAN's orbitals.", "as_percent_of_its_gap": 7, "steps": [{"from_charge": 1, "to_charge": 2, "G₀W₀'s_level_with_the_atoms_held_eV": -0.13}]}, "(+1/−1)": {"r²SCAN's_level_as_percent_of_HSE06's_gap": 25, "G₀W₀'s_level_above_its_valence_band_eV": 1.32, "as_percent_of_its_gap": 24, "steps": [{"from_charge": 1, "to_charge": 0, "G₀W₀'s_level_with_the_atoms_held_eV": 5.44, "r²SCAN's_relaxation_energy_eV": 3.29}, {"from_charge": -1, "to_charge": 0, "G₀W₀'s_level_with_the_atoms_held_eV": 0.18, "r²SCAN's_relaxation_energy_eV": 0.32}]}}}}, "HSE06": {"method": {"name": "HSE06 supercell at one k-point, with the atoms relaxed from where r²SCAN left them after a search in PBEsol, and corrected for its size", "program": "Our DFT code, after the semilocal runs in VASP 6.6.1, with our own scripts for the search, the relaxations and the size correction", "known_error": "As it's run here, 22 levels of single acceptors were 0.12 eV from measured ones on average, or 29% of their mean depth. It gave no value for 2 more, which may be the harder ones. The tests of the method as it's run here weren't blind: the calculation, and our rules for which values count, were refined after results on those cases had been seen, though nothing was fitted to them."}, "values": {"host_band_gap_eV": 5.23, "stable_charges": [3, 2, 1, -1], "transition_levels": [{"charges": "+3/+2", "above_valence_band_eV": 0.47, "below_conduction_band_eV": 4.76}, {"charges": "+2/+1", "above_valence_band_eV": 0.94, "below_conduction_band_eV": 4.3}, {"charges": "+1/-1", "above_valence_band_eV": 1.41, "below_conduction_band_eV": 3.82}], "further_charges_may_be_stable": true}}, "DD-RSH-CAM": {"method": {"name": "DD-RSH-CAM supercell at one k-point, with the atoms relaxed from where r²SCAN left them after a search in PBEsol, and corrected for its size", "program": "Our DFT code, after the semilocal runs in VASP 6.6.1, with our own scripts for the search, the relaxations and the size correction", "known_error": "As it's run here, 20 levels of single acceptors were 0.53 eV from measured ones on average, or 122% of their mean depth, and mostly too deep. We count that as a miss. It gave no value for 4 more, which may be the harder ones. The tests of the method as it's run here weren't blind: the calculation, and our rules for which values count, were refined after results on those cases had been seen, though nothing was fitted to them."}, "values": {"host_band_gap_eV": 6.23, "stable_charges": [3, 2, 1, -1], "transition_levels": [{"charges": "+3/+2", "above_valence_band_eV": 1.48, "below_conduction_band_eV": 4.75}, {"charges": "+2/+1", "above_valence_band_eV": 1.73, "below_conduction_band_eV": 4.5}, {"charges": "+1/-1", "above_valence_band_eV": 2.18, "below_conduction_band_eV": 4.05}], "further_charges_may_be_stable": true}}}, "formation_energy_from_the_elements_in_mid_gap": {"about": "The guest comes from its element at 0 K, and any atom that it replaces returns to its own, so no compound limits their chemical potentials. The Fermi level is in the middle of HSE06's gap, and each method has its own lowest charge there. The elements have r²SCAN's structures and magnetic orders in each method, but for weak moments and moves worth under 0.05 eV, and any change that r²SCAN found in a larger supercell is added in each. Unless it's noted otherwise, the r²SCAN and rev-vdW-DF2 values are VASP's, shifted by our DFT code's difference from it on single points in r²SCAN. The HSE06 value comes from the same code and supercells as its levels, with no dispersion forces. The rev-vdW-DF2 value comes from single points in VASP on r²SCAN's structures and spins, at each charge within 0.5 eV of the lowest in r²SCAN. HSE06's and rev-vdW-DF2's formation energies haven't been checked against measurements. HSE06's value rests on elemental La, and a hybrid is poorly suited to a metal with partly filled d bands.", "r²SCAN": {"program": "VASP, shifted towards our DFT code", "charge": -1, "energy_eV": 4.16}, "HSE06": {"program": "our DFT code", "charge": -1, "energy_eV": 4.05, "by_charge_with_fermi_level_at_valence_band_top_eV": {"+3": 2.42, "+2": 2.9, "+1": 3.83, "−1": 6.66}}, "rev-vdW-DF2": {"program": "VASP, shifted towards our DFT code", "charge": -1, "energy_eV": 3.88}, "agreement": {"on_the_sign": "they agree", "spread_eV": 0.28, "spread_as_percent_of_the_mean_size": 7}}, "explaining_quantities": {"about": "These are for the first supercell, and the charges that came out stable, except those whose energy is only an estimate. Each functional relaxes from the last one's structure, and stops once it's predicted to gain under 8 meV more (16 in r²SCAN, after its first step), so distances may be a few hundredths of an Å off its own minimum, or still the last one's. One k-point can split bonds that should be equal, by as much as 6% for a soft centre in a narrow gap, and so a splitting of that size doesn't show a real distortion. A guest's move off its site may be false too. Orbitals are Kohn–Sham ones at the supercell's one k-point, which misses the band edges, and count from that functional's own valence-band top with no correction for the cell's charge, so they aren't transition levels. The nearest atoms needn't all be bonded.", "host_band_edges_on_r²SCAN's_structure_with_the_mean_potentials_aligned": {"r²SCAN": {"valence_band_top_eV": 0.0, "conduction_band_bottom_eV": 4.24}, "HSE06": {"valence_band_top_eV": -0.69, "conduction_band_bottom_eV": 4.59}}, "host_static_permittivity_in_r²SCAN_principal_values": [26.0, 26.0, 26.7], "r²SCAN": {"moments_and_shares": "within VASP's atomic spheres", "nearest_atoms_of_the_replaced_atom_Å": {"O": [2.36, 2.36, 2.36, 2.45, 2.73, 2.73, 2.73]}, "by_charge": {"+2": {"nearest_atoms_Å": {"O": [1.64, 1.64, 1.66, 1.92, 2.85], "La": [3.07, 3.07]}, "guest_off_its_site_Å": 0.9, "largest_move_of_a_host_atom_Å": 1.51, "the_cell's_moment_μB": 1, "moment_on_the_guest_μB": 0.0, "highest_filled_orbital": {"eV": 0.08, "percent_on_the_guest": 0}, "lowest_empty_orbital": {"eV": 0.67, "percent_on_the_guest": 0}}, "+1": {"nearest_atoms_Å": {"O": [1.6, 1.6, 1.61, 2.67, 3.38], "La": [3.0, 3.02]}, "guest_off_its_site_Å": 1.05, "largest_move_of_a_host_atom_Å": 1.79, "the_cell's_moment_μB": 0, "highest_filled_orbital": {"eV": 0.16, "percent_on_the_guest": 0}, "lowest_empty_orbital": {"eV": 4.11, "percent_on_the_guest": 0}}, "-1": {"nearest_atoms_Å": {"O": [1.59, 1.59, 1.61, 2.93, 3.36], "La": [3.0, 3.02]}, "guest_off_its_site_Å": 1.16, "largest_move_of_a_host_atom_Å": 0.5, "the_cell's_moment_μB": 0, "highest_filled_orbital": {"eV": 0.1, "percent_on_the_guest": 0}, "lowest_empty_orbital": {"eV": 4.36, "percent_on_the_guest": 0}}}}, "HSE06": {"moments_and_shares": "Hirshfeld's and Voronoi's, in our DFT code", "nearest_atoms_of_the_replaced_atom_Å": {"O": [2.36, 2.36, 2.36, 2.44, 2.73, 2.73, 2.73]}, "by_charge": {"+3": {"nearest_atoms_Å": {"O": [1.63, 1.63, 1.64, 1.94, 2.82], "La": [3.01, 3.03]}, "guest_off_its_site_Å": 0.95, "largest_move_of_a_host_atom_Å": 1.53, "the_cell's_moment_μB": 2, "moment_on_the_guest_μB": 0.01, "highest_filled_orbital": {"eV": 0.0, "percent_on_the_guest": 0}, "lowest_empty_orbital": {"eV": 1.74, "percent_on_the_guest": 0}}, "+2": {"nearest_atoms_Å": {"O": [1.62, 1.63, 1.65, 1.95, 2.82], "La": [3.01, 3.02]}, "guest_off_its_site_Å": 0.97, "largest_move_of_a_host_atom_Å": 1.51, "the_cell's_moment_μB": 1, "moment_on_the_guest_μB": 0.01, "highest_filled_orbital": {"eV": 0.03, "percent_on_the_guest": 0}, "lowest_empty_orbital": {"eV": 2.44, "percent_on_the_guest": 1}}, "+1": {"nearest_atoms_Å": {"O": [1.6, 1.6, 1.6, 2.73, 3.41], "La": [2.98, 2.98]}, "guest_off_its_site_Å": 1.07, "largest_move_of_a_host_atom_Å": 1.81, "the_cell's_moment_μB": 0, "highest_filled_orbital": {"eV": 0.09, "percent_on_the_guest": 0}, "lowest_empty_orbital": {"eV": 5.27, "percent_on_the_guest": 1}}, "-1": {"nearest_atoms_Å": {"O": [1.59, 1.59, 1.6, 2.98, 3.39], "La": [2.99, 2.99]}, "guest_off_its_site_Å": 1.18, "largest_move_of_a_host_atom_Å": 0.5, "the_cell's_moment_μB": 0, "highest_filled_orbital": {"eV": 0.07, "percent_on_the_guest": 0}, "lowest_empty_orbital": {"eV": 5.43, "percent_on_the_guest": 0}}}}, "DD-RSH-CAM": {"moments_and_shares": "Hirshfeld's and Voronoi's, in our DFT code", "nearest_atoms_of_the_replaced_atom_Å": {"O": [2.36, 2.36, 2.36, 2.44, 2.73, 2.73, 2.73]}, "by_charge": {"+3": {"nearest_atoms_Å": {"O": [1.61, 1.62, 1.63, 1.95, 2.83], "La": [2.98, 2.98]}, "guest_off_its_site_Å": 0.99, "largest_move_of_a_host_atom_Å": 1.52, "the_cell's_moment_μB": 2, "moment_on_the_guest_μB": 0.01, "highest_filled_orbital": {"eV": -0.01, "percent_on_the_guest": 0}, "lowest_empty_orbital": {"eV": 3.65, "percent_on_the_guest": 0}}, "+2": {"nearest_atoms_Å": {"O": [1.61, 1.62, 1.63, 1.96, 2.83], "La": [2.98, 3.0]}, "guest_off_its_site_Å": 1.0, "largest_move_of_a_host_atom_Å": 1.53, "the_cell's_moment_μB": 1, "moment_on_the_guest_μB": 0.0, "highest_filled_orbital": {"eV": 0.03, "percent_on_the_guest": 0}, "lowest_empty_orbital": {"eV": 4.19, "percent_on_the_guest": 1}}, "+1": {"nearest_atoms_Å": {"O": [1.58, 1.59, 1.59, 2.8], "La": [2.95, 2.96, 3.42]}, "guest_off_its_site_Å": 1.09, "largest_move_of_a_host_atom_Å": 1.85, "the_cell's_moment_μB": 0, "highest_filled_orbital": {"eV": 0.11, "percent_on_the_guest": 0}, "lowest_empty_orbital": {"eV": 6.33, "percent_on_the_guest": 1}}, "-1": {"nearest_atoms_Å": {"O": [1.58, 1.58, 1.59, 3.02, 3.39], "La": [2.97, 2.97]}, "guest_off_its_site_Å": 1.19, "the_cell's_moment_μB": 0, "highest_filled_orbital": {"eV": 0.04, "percent_on_the_guest": 0}, "lowest_empty_orbital": {"eV": 6.48, "percent_on_the_guest": 0}}}}}, "structure": {"host": {"relaxed_in": "r²SCAN", "relaxed_by": "our DFT code", "cell": {"a": 3.935, "c": 6.127}, "sites": [["La", "2d", "1/3", "2/3", 0.2462], ["O", "1a", 0, 0, 0], ["O", "2d", "1/3", "2/3", 0.6461]], "starting_structure": "a calculated one from the Materials Project"}, "defect_in_r²SCAN": {"supercell_vectors_Å": [[7.871, 0.0, -6.127], [-3.935, 6.816, -6.127], [3.935, 6.816, 6.127]], "the_16_nearest_atoms_from_the_guest_by_charge_Å": {"+2": [["O", -0.55, -0.25, 1.53], ["O", 1.32, -0.97, -0.1], ["O", -0.18, 1.64, -0.23], ["O", -1.19, -1.09, -1.04], ["O", -0.64, -1.94, -1.99], ["La", -0.38, 2.03, 2.27], ["La", 1.45, -1.28, 2.38], ["O", 2.0, 1.05, -2.51], ["La", 3.42, -0.07, -0.71], ["La", 1.55, 3.22, -0.78], ["La", -2.4, -1.21, 2.6], ["La", 1.59, -3.39, -0.76], ["O", -2.68, 1.18, -2.48], ["O", 3.46, -0.14, 1.81], ["La", -2.28, 3.18, -0.81], ["O", 1.56, 3.35, 1.72]], "+1": [["O", 1.21, -1.02, -0.21], ["O", -0.25, 1.55, -0.31], ["O", -0.62, -0.31, 1.45], ["O", -1.38, -1.6, -1.63], ["La", -0.48, 1.98, 2.21], ["La", 1.39, -1.36, 2.31], ["O", 1.93, 0.91, -2.62], ["La", 3.34, -0.17, -0.82], ["La", 1.47, 3.12, -0.89], ["O", -0.58, -2.56, -2.45], ["La", -2.48, -1.31, 2.49], ["O", 3.38, -0.24, 1.69], ["O", 1.42, 3.22, 1.54], ["La", 1.42, -3.46, -0.87], ["O", -2.78, 1.18, -2.52], ["La", -2.39, 3.07, -0.92]], "-1": [["O", -0.33, 1.51, -0.35], ["O", 1.14, -1.05, -0.35], ["O", -0.48, -0.28, 1.51], ["O", -2.52, -1.45, -0.34], ["La", 1.45, -1.42, 2.21], ["La", -0.48, 2.0, 2.21], ["O", 1.79, 1.04, -2.65], ["La", -2.48, -1.39, 2.02], ["La", 1.45, 3.01, -1.0], ["La", 3.36, -0.25, -1.02], ["O", 1.42, 3.12, 1.43], ["O", 3.41, -0.39, 1.44], ["La", 1.38, -3.5, -1.0], ["La", -2.37, 2.96, -1.0], ["O", -0.51, -2.85, -2.63], ["O", -2.65, 1.08, -2.68]]}}}, "notes": {"on all the methods": ["Charges from +3 to −1 were calculated, in a supercell of 60 atoms whose images lie 10.0 Å apart. There, at one mean-value k-point, away from Γ, VASP relaxed 97 defect structures with PBEsol, and then, with r²SCAN, the best at each charge that the defect held. A relaxation stops, often at its first step in the second functional, once it is predicted to gain under 4 meV more in the first or 8 meV in the second (16 after its first step), and that gain is counted. One that runs out of steps may have up to 50 meV left. The size correction (after Kumagai and Oba) uses a static permittivity of 26 to 27 by axis. Of the structures in PBEsol, 60 began from random distortions, at charges of +3, +2, +1, 0 and −1, and 36 of these came to no usable end. Where PBEsol left other forms near the best there, the lowest few were relaxed in r²SCAN too. Last, nine in PBEsol began from the best structure of a nearby charge. That stage, with its finds carried to nearby charges, lowered the first supercell's own state by 0.11 eV at −1.", "With r²SCAN, VASP also ran the states that are stable or nearly so in a larger supercell, of 120 atoms whose images lie 13.6 Å apart, but not every run there finished and came to rest. So they all keep the first cell's energies.", "Much of the conduction-band bottom lies on La, whose 4f levels r²SCAN misplaces, so the defect's levels are less sure than usual.", "This Be has no valence electron left to give once the defect's charge is −1, so at +1 the further holes are on the host's atoms.", "Only the nearest neighbours are listed, so longer bonds may be left out.", "Every value leaves out spin–orbit coupling, which in r²SCAN hardly changes the host's gap.", "The host was relaxed with its symmetry kept. On a coarser k-mesh that both codes took, VASP's gap with the supercell's PAW files differs from our DFT code's in HSE06 by +0.012 eV (+0.2%), and in DD-RSH-CAM by +0.013 eV (+0.2%).", "DD-RSH-CAM's share of exact exchange comes from the electronic permittivity in r²SCAN, and wasn't made self-consistent. Fitted to the screening in the random-phase approximation on r²SCAN's bands, its inverse range is 1.44 Å⁻¹.", "The search can still miss a lower structure. In 91 settled defects of a random sample, twelve further random starting structures at each charge that they held lowered the least energy at some Fermi level by over 0.1 eV in 11, in r²SCAN's first supercell. The median of those falls was 0.4 eV (17% of the gap), and the largest 1.9 eV. Counting unstable charges too, 27 of 424 states fell by over 0.1 eV. This record's values include no such further random structures.", "At a charge of −1, the stage with random starts replaced the search's earlier state, for a gain of under 0.5 eV. That earlier state didn't go on to any larger supercell or hybrid, where it could be the lower. ", "To scale any error here, 0.1 eV is 1.9% of this crystal's gap in HSE06. The tests and other runs of ours that the methods' notes cite mostly used earlier builds of the programs."], "on r²SCAN": ["Aligned by the mean electrostatic potential, HSE06's valence-band top lies 0.69 eV below r²SCAN's, and its conduction-band bottom 0.35 eV above r²SCAN's, whose gap is 4.24 eV with the supercell's settings. Unless it is said below, a deep level stays put while those edges move, so its depth changes by that edge's shift.", "The level (+1/−1) takes more than one electron at once (negative U), and there the charge 0 lies 0.22 eV higher with its hole self-trapped (and its self-interaction taken out).", "At a charge of −1, it has 3 O at 1.59 Å, where La had 7 O at 2.37 to 2.73 Å (of which 4 O are now 2.93 to 3.92 Å away), and lies 1.2 Å off the site. At a charge of +1, it has 3 O at 1.60 Å, where La had 7 O at 2.37 to 2.73 Å (of which 4 O are now 2.67 to 3.94 Å away), and lies 1.1 Å off the site, and one O atom has moved 1.8 Å off its site, and two O have formed a bond of 1.50 Å. At a charge of +2, with one unpaired electron and 80% of the atoms' spin on two O, it has 5 O at 1.64 to 2.85 Å, where La had 7 O at 2.37 to 2.73 Å (of which 2 O are now 3.37 to 3.84 Å away), and lies 0.9 Å off the site, and one O atom has moved 1.5 Å towards the defect's site, and two O have formed a bond of 1.39 Å.", "The following capture's numbers are only for information, and aren't settled, since one of its two states is never stable. At a charge of 0 the defect can capture an electron from the conduction-band bottom, which frees 4.20 eV. The atoms then move, by 3.2 amu^½ Å in mass-weighted distance, and give 0.98 eV to phonons, so the emission peaks at 3.22 eV. Of that relaxation, 0.37 eV is the correction for the cell's size, mostly for the ions' polarisation beyond it. The motion and its forces are only those within the cell. By the forces that set off that motion, the phonons' mean energy is 43 meV, and so the Huang–Rhys factor is 23. That makes the band 0.49 eV wide at half its height in the cold, and 0.59 eV at 300 K. The two states' parabolas cross 2.6 eV up, which is the classical barrier to capture without light. Any error in HSE06's gap passes into these energies. This capture is at the level (0/−1), 1.08 eV above the valence-band top and 4.20 eV below the conduction-band bottom. That isn't among the levels above, since the state at a charge of 0 misses being stable by 0.22 eV where it comes nearest. In that state the hole traps itself. 74% of its orbital is on one O, with 7% on one La nearby. The O's 5 bonds to La, of 2.38 to 2.86 Å, change by between −0.04 and +0.19 Å.", "These further numbers aren't settled. A state at a charge of +3 isn't counted, since this method can't put a further, loosely held hole on the same footing as the trapped first one. If it is counted, then by r²SCAN's own states, at +3, +2, +1, 0 and −1, without the trapped one, (+3/+2) lies 0.55 eV above the valence-band top.", "With the Fermi level at the valence-band top, the formation energy is 3.04 eV at a charge of 0. By these runs that charge is never stable.", "O₂ is taken as no richer than at 1000 K and 1 bar, and all else is at 0 K. With the Fermi level less than 1.16 eV below the conduction-band bottom its energy is below zero, so it would form until it had pushed the Fermi level back.", "HSE06 often makes so wide a gap too narrow, by a few tenths of an eV or, in the widest, by over 2 eV, so levels may lie further from one edge or both than is given, and one just inside the true gap may be missed. The edges' error also passes into the formation energies of charged states, and of those with a shallow or localised carrier.", "The chemical potentials rest on energies at 0 K in r²SCAN, by our DFT code, of the elements, the host and any competing phases, each relaxed within its symmetry and searched for lower magnetic states in small cells. Those phases were picked from lists of known and predicted crystals by earlier calculations and learned potentials' estimates, so one may have been missed. Unmeasured cells that seem to be only the host with a little of the guest weren't counted.", "Between the charges +2 and +1 this Be's Bader charge changes by only 0.01 e, so the carriers that make that difference probably lie mostly on the host's atoms.", "Between the charges +1 and −1 this Be's Bader charge changes by only 0.01 e, so the carriers that make that difference probably lie mostly on the host's atoms."], "on HSE06": ["Our DFT code then relaxed the perfect cell and six of the defect's structures in HSE06, on the same lattice. The perfect cell's atoms moved by up to 0.01 Å, which gained 0.01 eV, and the defect's structures were given the same moves beforehand. The valence-band top and the gap of 5.23 eV are HSE06's by our DFT code for the crystal's own cell, whose atoms were relaxed likewise, but on a k-mesh and with its symmetry kept. That narrowed the gap by 0.05 eV.", "At each structure's end our DFT code searched for a lower electronic state, with the net spin free. The atoms were held in that search, so it can miss a state that is lower only once they have moved. For the states that count it found none more than 0.03 eV lower.", "As the Fermi level rises through the gap, the defect's charge goes from +3 to +2, then +1, then −1. (+3/+2) lies 0.47 eV above the valence-band top and 4.76 eV below the conduction-band bottom. (+2/+1) lies 0.94 eV above the valence-band top and 4.30 eV below the conduction-band bottom. (+1/−1) lies 1.41 eV above the valence-band top and 3.82 eV below the conduction-band bottom. It takes more than one electron at once (negative U), and there the charge 0 lies 0.54 eV higher.", "Counting from the valence-band top, the study from r²SCAN's energies, in HSE06's gap of 5.28 eV on r²SCAN's structure, has (+2/+1) at 0.86 eV; (+1/−1) at 1.30 eV.", "At a charge of −1, it has 3 O at 1.59 Å, where La had 7 O at 2.36 to 2.73 Å (of which 4 O are now 2.98 to 3.97 Å away), and lies 1.2 Å off the site. At a charge of +1, it has 3 O at 1.60 Å, where La had 7 O at 2.36 to 2.73 Å (of which 4 O are now 2.73 to 3.98 Å away), and lies 1.1 Å off the site, and one O atom has moved 1.8 Å off its site, and two O have formed a bond of 1.48 Å. At a charge of +2, with one unpaired electron and 92% of the atoms' spin on two O, it has 5 O at 1.62 to 2.82 Å, where La had 7 O at 2.36 to 2.73 Å (of which 2 O are now 3.42 to 3.97 Å away), and lies 1.0 Å off the site, and one O atom has moved 1.5 Å towards the defect's site, and two O have formed a bond of 1.32 Å. At a charge of +3, with two unpaired electrons and 87% of the atoms' spin on three O, it has 5 O at 1.63 to 2.82 Å, where La had 7 O at 2.36 to 2.73 Å (of which 2 O are now 3.22 to 3.95 Å away), and lies 0.9 Å off the site, and one O atom has moved 1.5 Å towards the defect's site, and two O have formed a bond of 1.32 Å.", "The defect's own relaxation in HSE06 gained 0.23 eV at +3, 0.19 eV at +2, 0.05 eV at +1, 0.03 eV at 0 and 0.02 eV at −1.", "HSE06 often makes so wide a gap too narrow, by a few tenths of an eV or, in the widest, by over 2 eV, so levels may lie further from one edge or both than is given, and one just inside the true gap may be missed.", "The search didn't go past a charge of +3, at which two O are bonded to each other. Such a state can often take a further hole, so a higher charge may be stable.", "The search can miss holes that are trapped on separate anions, and the hybrid was given a further start for them only where its notes say so, on one choice of atoms. So a state with several holes may lie lower than any here, by some tenths of an eV or more, which would move or add levels on the valence band's side."], "on DD-RSH-CAM": ["Our DFT code then relaxed the perfect cell and six of the defect's structures in DD-RSH-CAM, on the same lattice. The perfect cell's atoms moved by up to 0.01 Å, which gained 0.03 eV, and the defect's structures were given the same moves beforehand. The valence-band top and the gap of 6.23 eV are DD-RSH-CAM's by our DFT code for the crystal's own cell, whose atoms were relaxed likewise, but on a k-mesh and with its symmetry kept. That narrowed the gap by 0.07 eV. DD-RSH-CAM's share of exact exchange falls from 100% at short range to 22% at long range, which is the inverse of the crystal's electronic permittivity, and is half way between at 0.3 Å.", "At each structure's end our DFT code searched for a lower electronic state, with the net spin free. The atoms were held in that search, so it can miss a state that is lower only once they have moved. For the states that count it found none more than 0.03 eV lower.", "As the Fermi level rises through the gap, the defect's charge goes from +3 to +2, then +1, then −1. (+3/+2) lies 1.48 eV above the valence-band top and 4.75 eV below the conduction-band bottom. (+2/+1) lies 1.73 eV above the valence-band top and 4.50 eV below the conduction-band bottom. (+1/−1) lies 2.18 eV above the valence-band top and 4.05 eV below the conduction-band bottom. It takes more than one electron at once (negative U), and there the charge 0 lies 0.30 eV higher.", "Counting from the valence-band top, the study from r²SCAN's energies, in HSE06's gap of 5.3 eV, has (+2/+1) at 0.86 eV; (+1/−1) at 1.30 eV. That puts (+2/+1) 4.43 eV and (+1/−1) 3.98 eV below HSE06's conduction-band bottom.", "At a charge of −1, it has 3 O at 1.58 Å, where La had 7 O at 2.36 to 2.73 Å (of which 4 O are now 3.02 to 3.97 Å away), and lies 1.2 Å off the site. At a charge of +1, it has 3 O at 1.59 Å, where La had 7 O at 2.36 to 2.73 Å (of which 4 O are now 2.80 to 4.02 Å away), and lies 1.1 Å off the site, and one O atom has moved 1.8 Å off its site, and two O have formed a bond of 1.46 Å. At a charge of +2, with one unpaired electron and 96% of the atoms' spin on two O, it has 5 O at 1.61 to 2.83 Å, where La had 7 O at 2.36 to 2.73 Å (of which 2 O are now 3.44 to 4.01 Å away), and lies 1.0 Å off the site, and one O atom has moved 1.5 Å towards the defect's site, and two O have formed a bond of 1.30 Å. At a charge of +3, with two unpaired electrons and 92% of the atoms' spin on three O, it has 5 O at 1.61 to 2.83 Å, where La had 7 O at 2.36 to 2.73 Å (of which 2 O are now 3.24 to 3.99 Å away), and lies 1.0 Å off the site, and one O atom has moved 1.5 Å towards the defect's site, and two O have formed a bond of 1.30 Å.", "The defect's own relaxation in DD-RSH-CAM gained 0.42 eV at +3, 0.34 eV at +2, 0.12 eV at +1, 0.08 eV at 0 and 0.06 eV at −1.", "The following capture's numbers are only for information, and aren't settled, since one of its two states isn't counted as stable. At a charge of 0 the defect can capture an electron from the conduction-band bottom, which frees 4.35 eV. The atoms then move, by 3.9 amu^½ Å in mass-weighted distance, and give 1.28 eV to phonons, so the emission peaks at 3.07 eV. Of that relaxation, 0.34 eV is the correction for the cell's size, mostly for the ions' polarisation beyond it. The motion and its forces are only those within the cell. By the forces that set off that motion, the phonons' mean energy is 42 meV, and so the Huang–Rhys factor is 31. That makes the band 0.54 eV wide at half its height in the cold, and 0.67 eV at 300 K. The two states' parabolas cross 1.8 eV up, which is the classical barrier to capture without light. Any error in DD-RSH-CAM's gap passes into these energies. This capture is at the level (0/−1), 1.88 eV above the valence-band top and 4.35 eV below the conduction-band bottom. That isn't among the levels above, since the state at a charge of 0 misses being stable by 0.30 eV where it comes nearest. In that state, with one unpaired electron and 88% of the atoms' spin on one O, it has 3 O at 1.57 Å, where La had 7 O at 2.36 to 2.73 Å (of which 4 O are now 3.11 to 4.01 Å away), and lies 1.2 Å off the site.", "In our tests on oxides of Zn, Cd or main-group metals, DD-RSH-CAM's gap was usually wider than the measured one, in nine of them by 0.7 eV on average. So this gap may be too wide, and levels may lie nearer one edge or both than is given.", "The search didn't go past a charge of +3, at which two O are bonded to each other. Such a state can often take a further hole, so a higher charge may be stable.", "The search can miss holes that are trapped on separate anions, and the hybrid was given a further start for them only where its notes say so, on one choice of atoms. So a state with several holes may lie lower than any here, by some tenths of an eV or more, which would move or add levels on the valence band's side."]}, "run_times": ["HSE06 single point, with a search for lower states, in our DFT code (60 atoms): 315 s on 8 vCPUs (AMD EPYC).", "HSE06 relaxation, with a search for lower states, in our DFT code, 7 runs (60 atoms): 194 to 3,217 s each on 8 vCPUs (AMD EPYC, Intel Xeon).", "HSE06 band edges of the host in our DFT code (5 atoms): 12 s on 16 vCPUs (AMD EPYC).", "HSE06 relaxation of the host's own cell in our DFT code (5 atoms): 23 s on 8 vCPUs (AMD EPYC).", "HSE06 band edges of the host in our DFT code (5 atoms): 26 s on 8 vCPUs (AMD EPYC).", "DD-RSH-CAM single point, with a search for lower states, in our DFT code, 2 runs (60 atoms): 207 to 382 s each on 8 vCPUs (AMD EPYC).", "DD-RSH-CAM relaxation, with a search for lower states, in our DFT code, 7 runs (60 atoms): 399 to 6,002 s each on 8 vCPUs (AMD EPYC, Intel Xeon).", "DD-RSH-CAM band edges of the host in our DFT code (5 atoms): 14 s on 16 vCPUs (AMD EPYC).", "DD-RSH-CAM relaxation of the host's own cell in our DFT code (5 atoms): 40 s on 8 vCPUs (Intel Xeon).", "DD-RSH-CAM band edges of the host in our DFT code (5 atoms): 98 s on 8 vCPUs (Intel Xeon).", "HSE06 single point of a reference in our DFT code, 2 runs (2 to 4 atoms): 10 to 67 s each on 8 vCPUs (AMD EPYC).", "r²SCAN single point, with a search for lower states, in our DFT code, 4 runs (60 atoms): 45 to 224 s each on 8 vCPUs (AMD EPYC, Intel Xeon).", "r²SCAN single point of a reference in our DFT code, 2 runs (2 to 4 atoms): 3 to 5 s each on 8 vCPUs (AMD EPYC).", "G₀W₀ of the host in our DFT code (5 atoms): 14 s on 16 vCPUs (AMD EPYC).", "G₀W₀ of a doped supercell in our DFT code, 2 runs (60 atoms): 66 to 120 s each on 16 vCPUs (AMD EPYC, Intel Xeon)."]}